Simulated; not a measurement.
{"formula": "K5NaF6", "space_group": "C2/m", "property": "refractive index and optical absorption", "method": {"name": "r²SCAN by independent particles, moved to HSE06's gap, without excitons, local fields, phonons or spin–orbit coupling", "program": "dft", "known_error": "In our tests on 54 crystals with direct gaps over 1.2 eV, it missed the refractive index measured below the gap by 3% on average, while Abbe numbers were about a quarter too high, and absorption near the edge was often only half the measured."}, "notes": ["The onsets rest on HSE06's gap, which is too narrow in such halides, and leave out excitons, which lower a real edge and so take back part of that error. In our tests on five, that gap lay from 1.5 eV under the measured edge of absorption to 0.3 above it.", "The remaining notes are on the crystal's structure and ground state.", "The gap of a halide in r²SCAN is typically 25 to 35% too narrow, by our tests."], "structure": {"cell": {"a": 6.388, "b": 11.061, "c": 6.37, "beta": 109.56}, "sites": [["K", "2a", 0, 0, 0], ["K", "4g", 0, 0.3328, 0], ["K", "4h", 0, 0.1667, 0.5], ["Na", "2d", 0, 0.5, 0.5], ["F", "4i", 0.2679, 0, 0.7359], ["F", "8j", 0.2364, 0.3435, 0.7394]], "relaxed_in": "r²SCAN", "starting_structure": "a calculated one from the Alexandria database"}, "values": {"refractive_index_at_long_wavelengths": 1.39, "electronic_permittivity": 1.93, "refractive_index_at_589_nm": 1.39, "birefringence_at_long_wavelengths": 0.0, "birefringence_at_589_nm": 0.0, "abbe_number": 100, "onset_of_direct_absorption_at_1_per_μm_eV": 8.23, "onset_above_band_gap_eV": 0.01, "onset_of_direct_absorption_at_10_per_μm_eV": 8.9, "direct_absorption_at_589_nm_per_μm": 0, "efficiency_of_an_ideal_solar_cell_0.5_μm_thick_by_direct_absorption_percent": 0.0}, "ground_state": {"method": "r²SCAN", "program": "dft", "energy_above_hull_meV_per_atom": 24, "magnetic_order": "none"}, "notes_on_the_results": {"notes": ["Every transition is moved up by 1.35 eV, which makes the least direct gap 8.22 eV, as in HSE06. That is also its band gap.", "The transition across r²SCAN's least direct gap, at Γ, is allowed: its Kane energy 2|p|²/m is 4.80 eV, as a mean over polarisations. That is summed over the 3 transitions within about 0.03 eV of the lowest.", "The polarisations' onsets lie close together: their spread, from where one reaches 1 per μm to where all do, is 0.01 eV.", "Up to 15 eV, the mean ε₂, smoothed by 0.1 eV, has peaks of 1.5 at 12.8 eV and 1.0 at 13.9 eV."]}, "run_times": {"this_property": ["HSE06 single point with band energies (12 atoms, 3×3×3 k-mesh, bands at 5 k-points): 13 s on 16 vCPUs (Intel Xeon).", "r²SCAN single point with independent-particle optics (12 atoms, 100 k-points, 97 bands, k·p interpolation between the k-points): 30 s on 4 vCPUs (Intel Xeon).", "r²SCAN single point with independent-particle optics (12 atoms, 100 k-points, 1 k-point for the optics, 32 empty bands): 19 s on 4 vCPUs (Intel Xeon).", "Together these used 6.7 vCPU-minutes."]}}